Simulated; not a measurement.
{"formula": "C10H8I4N2Pd", "space_group": "P2_1/c", "property": "electric field gradients and quadrupole couplings", "method": {"name": "r²SCAN+rVV10", "program": "dft", "known_error": "In our tests on 74 crystals, 83 quadrupole couplings of various elements lay typically 10% from the measured ones, and within 25% four times in five, though small ones can be far off."}, "notes": ["The gradients are for atoms at rest. Vzz is the tensor's principal value of largest size. A coupling is the size of eQVzz/h, for the isotope's tabulated quadrupole moment Q (Stone, IAEA, INDC(NDS)-0833, 2021). A site's number counts its element's sites in the structure's order.", "Spin–orbit coupling is left out, which can move the gradients at and beside I. In our tests it moved some heavy elements' by next to nothing, and Bi's in Bi₂Se₃ by over half.", "Our tests had no ²H, and no ¹⁴N in a molecule. Where water or a CH₃, NH₃ or NH₄ group turns, a measured coupling is an average, and can be far smaller.", "The remaining notes are on the crystal's structure and ground state.", "In a crystal of molecules, the gap in r²SCAN+rVV10 was typically 35 to 45% narrower than by G₀W₀ in our tests.", "With spin–orbit coupling a gap in r²SCAN+rVV10 is usually too narrow, so it needn't be nearer the real one than the gap without."], "caution": "Some of these results are doubtful; see the notes after them.", "structure": {"cell": {"a": 7.944, "b": 12.354, "c": 8.77, "beta": 98.39}, "sites": [["N", "4e", 0.1952, 0.106, 0.0324], ["H", "4e", 0.053, 0.235, 0.9325], ["H", "4e", 0.2938, 0.1367, 0.4643], ["H", "4e", 0.3546, -0.0136, 0.1349], ["H", "4e", 0.3895, 0.6034, 0.3249], ["Pd", "2a", 0, 0, 0], ["C", "4e", 0.1783, 0.2093, 0.9857], ["C", "4e", 0.3144, 0.2194, 0.5034], ["C", "4e", 0.3478, 0.0702, 0.0987], ["C", "4e", 0.4727, 0.2428, 0.0712], ["C", "4e", 0.4898, 0.136, 0.1207], ["I", "4e", 0.0461, 0.5207, 0.212], ["I", "4e", 0.313, 0.656, 0.8982]], "relaxed_in": "r²SCAN+rVV10", "starting_structure": "a measured one from the Crystallography Open Database"}, "values": {"sites": {"N": {"Vzz_1e21_V_per_m2": -4.06, "asymmetry": 0.03, "isotope": "14N", "quadrupole_coupling_size_MHz": 2.01, "highest_NQR_line_MHz": 1.52}, "H1": {"Vzz_1e21_V_per_m2": 2.77, "asymmetry": 0.08, "isotope": "2H", "quadrupole_coupling_size_MHz": 0.192, "highest_NQR_line_MHz": 0.147}, "H2": {"Vzz_1e21_V_per_m2": 2.82, "asymmetry": 0.06, "isotope": "2H", "quadrupole_coupling_size_MHz": 0.195, "highest_NQR_line_MHz": 0.149}, "H3": {"Vzz_1e21_V_per_m2": 2.79, "asymmetry": 0.08, "isotope": "2H", "quadrupole_coupling_size_MHz": 0.193, "highest_NQR_line_MHz": 0.148}, "H4": {"Vzz_1e21_V_per_m2": 2.74, "asymmetry": 0.07, "isotope": "2H", "quadrupole_coupling_size_MHz": 0.189, "highest_NQR_line_MHz": 0.145}, "Pd": {"Vzz_1e21_V_per_m2": null}, "C1": {"Vzz_1e21_V_per_m2": -2.86, "asymmetry": 0.97}, "C2": {"Vzz_1e21_V_per_m2": 2.8, "asymmetry": 0.23}, "C3": {"Vzz_1e21_V_per_m2": -2.78, "asymmetry": 0.97}, "C4": {"Vzz_1e21_V_per_m2": -3.22, "asymmetry": 0.47}, "C5": {"Vzz_1e21_V_per_m2": 2.84, "asymmetry": 0.24}, "I1": {"Vzz_1e21_V_per_m2": 52.3, "asymmetry": 0.33, "Vzz_axis": "towards a neighbouring Pd", "isotope": "127I", "quadrupole_coupling_size_MHz": 871, "highest_NQR_line_MHz": 256}, "I2": {"Vzz_1e21_V_per_m2": 113, "asymmetry": 0.14, "Vzz_axis": "towards a neighbouring C", "isotope": "127I", "quadrupole_coupling_size_MHz": 1873, "highest_NQR_line_MHz": 560}}}, "ground_state": {"method": "r²SCAN+rVV10", "program": "dft", "energy_above_hull_meV_per_atom": 292, "magnetic_order": "none"}, "notes_on_the_results": {"notes": ["In 10²¹ V/m², Vzz comes out as −5.82 (asymmetry 0.16) at Pd. That isn't given as a value, since it's what is left of large parts that cancel, on which our codes have disagreed.", "By Löwdin's projections, I1's p orbital along the axis of Vzz holds 1.55 electrons, and the two across it 1.93 each on average; I2's p orbital along the axis of Vzz holds 1.07 electrons, and the two across it 1.93 each on average. These counts move charge from anions to cations, so they compare only between sites with like neighbours, and to about 0.03 electron. In our tests such counts followed large changes of a gradient, but not always those of about 10%.", "Where the asymmetry is near 1, Vzz's sign and axis say little.", "The remaining notes are on the crystal's structure and ground state.", "The ground state's band edges weren't searched for again with spin–orbit coupling, so its gap with that may be too wide."]}, "run_times": {"this_property": ["r²SCAN+rVV10 single point with electric field gradients (50 atoms, 48 k-points): 35 s on 16 vCPUs (Intel Xeon).", "r²SCAN+rVV10 single point (50 atoms, 48 k-points): 78 s on 16 vCPUs (Intel Xeon).", "Together these used 30 vCPU-minutes."]}}